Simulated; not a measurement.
{"formula": "Fe4Pd3Pt2", "space_group": "C2/m", "property": "orbital make-up of the electronic states", "method": {"name": "r²SCAN, with Löwdin's projections of the states", "program": "our DFT code", "known_error": "In our tests on 61 crystals, our DFT code and VASP agreed within 0.05 eV on a centre and 1 point on a share nine times in ten, but another choice of orbitals often changes a share by 10 to 60% of itself, and typically moves a centre by 0.1 eV, or by 0.3 for an early metal's d and 0.7 for a metal's p."}, "notes": ["Our DFT code projects the states on free atoms' orbitals, made orthogonal by Löwdin's method, and our own script averages over energy, so counts and shares are approximate.", "A shell's centre is the mean energy of the middle 80% of its filled states, over all its element's atoms, and its marks are the means around their 10% and 90% points. Its count includes its share of the bonds, so a formally empty shell has one too.", "Energies are from the Fermi level, and states are counted down to −12 eV. A shell may have gaps between its marks, so its centre is a mean and needn't be a level. Weight in a distant band can pull a mark far out, and the centre too.", "Densities of states are of both spins, and are converged to about 5%, except beside narrow peaks and in dips. Those at the Fermi level are averaged over about 0.1 eV, so beside a steep edge they take in its tail.", "The rest of the states lies in shells that aren't named, such as most elements' outer s, or in no orbital, as between the atoms. Most metals' empty p shells aren't projected on, so their neighbours' counts and shares take in part of that weight.", "These states are calculated without spin–orbit coupling, which would split Pt 5d.", "The remaining notes are on the crystal's structure and ground state.", "r²SCAN puts the magnetic metals Cr, Fe and Co too low in energy beside many of their compounds, so one that has been made can seem unstable, most of all where that element is among its competing phases.", "r²SCAN can give a metal moments that are too large, or that the real one lacks, and can choose the wrong order."], "structure": {"cell": {"a": 8.406, "b": 3.825, "c": 8.138, "beta": 106.21}, "sites": [["Fe", "4i", 0.0022, 0, 0.3314], ["Fe", "4i", 0.3323, 0, 0.1074], ["Pd", "2a", 0, 0, 0], ["Pd", "4i", 0.336, 0, 0.4382], ["Pt", "4i", 0.3321, 0, 0.7833]], "relaxed_in": "r²SCAN", "starting_structure": "a calculated one from the Alexandria database"}, "values": {"filled_shells": {"Fe 3d": {"electrons_per_atom": 6.5, "centre_eV": -3.36, "lower_mark_eV": -5.4, "upper_mark_eV": -0.8}, "Pd 4d": {"electrons_per_atom": 9.3, "centre_eV": -3.38, "lower_mark_eV": -5.6, "upper_mark_eV": -1.4}, "Pt 5d": {"electrons_per_atom": 9.1, "centre_eV": -3.65, "lower_mark_eV": -5.7, "upper_mark_eV": -1.4}}, "states_at_the_fermi_level_per_eV_per_atom": 0.68, "mean_states_per_eV_per_atom_in_ranges_from_the_fermi_level": {"−1.5 to 0 eV": 0.88, "−0.3 to 0 eV": 0.66, "0 to 0.3 eV": 0.61, "0 to 1.5 eV": 0.85}, "shares_at_the_fermi_level_percent": {"Fe 3d": 60, "Pd 4d": 14, "Pt 5d": 9, "the rest": 17}, "states_at_the_fermi_level_per_eV_per_atom_of_its_element": {"Fe 3d": 0.92, "Pd 4d": 0.29, "Pt 5d": 0.27}}, "ground_state": {"method": "r²SCAN", "program": "our DFT code", "energy_above_hull_meV_per_atom": 26, "magnetic_order": "ferromagnetic"}, "notes_on_the_results": {"notes": ["Within 1.5 eV of the Fermi level the density of states, per eV and atom and averaged over about 0.1 eV, is highest (1.39) at the lower end of that range. Within 1.5 eV of the Fermi level it is lowest (0.54) at +0.30 eV."]}, "run_times": {"this_property": ["Our DFT code, r²SCAN single point with density of states (9 atoms, 500 k-points, 3,249-point k-mesh for the density of states, spin-polarised): 2.0 min on 16 vCPUs (AMD EPYC)."]}}